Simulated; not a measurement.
{"formula": "Mg3Si6P8", "space_group": "P4_332", "property": "electric field gradients and quadrupole couplings", "method": {"name": "r²SCAN", "program": "dft", "known_error": "In our tests on 74 crystals, 83 quadrupole couplings of various elements lay typically 10% from the measured ones, and within 25% four times in five, though small ones can be far off."}, "notes": ["The gradients are for atoms at rest. Vzz is the tensor's principal value of largest size. A coupling is the size of eQVzz/h, for the isotope's tabulated quadrupole moment Q (Stone, IAEA, INDC(NDS)-0833, 2021). A site's number counts its element's sites in the structure's order.", "The remaining notes are on the crystal's structure and ground state.", "The gap in r²SCAN is typically 20 to 30% too narrow, by our tests."], "values": {"sites": {"Mg1": {"Vzz_1e21_V_per_m2": -0.21, "asymmetry": 0.0, "Vzz_axis": "along ⟨111⟩", "isotope": "25Mg", "quadrupole_coupling_size_MHz": 1.02, "highest_NQR_line_MHz": 0.305}, "Mg2": {"Vzz_1e21_V_per_m2": 0.75, "asymmetry": 0.0, "Vzz_axis": "along ⟨111⟩ (towards a neighbouring P)", "isotope": "25Mg", "quadrupole_coupling_size_MHz": 3.63, "highest_NQR_line_MHz": 1.09}, "Si": {"Vzz_1e21_V_per_m2": 3.14, "asymmetry": 0.76}, "P1": {"Vzz_1e21_V_per_m2": -5.8, "asymmetry": 0.0}, "P2": {"Vzz_1e21_V_per_m2": -7.26, "asymmetry": 0.59}}}, "structure": {"cell": {"a": 11.287}, "sites": [["Mg", "4a", 0.125, 0.125, 0.125], ["Mg", "8c", 0.4888, 0.4888, 0.4888], ["Si", "24e", 0.049, 0.3198, 0.4205], ["P", "8c", 0.3537, 0.3537, 0.3537], ["P", "24e", 0.1117, 0.1374, 0.3757]], "relaxed_in": "r²SCAN", "starting_structure": "a calculated one from the Open Quantum Materials Database"}, "ground_state": {"method": "r²SCAN", "program": "dft", "energy_above_hull_meV_per_atom": 8, "magnetic_order": "none"}, "run_times": {"this_property": ["r²SCAN single point with electric field gradients (68 atoms, 32 k-points): 13 s on 16 vCPUs (AMD EPYC)."]}}